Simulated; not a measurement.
{"formula": "MgCdSe2", "space_group": "P3m1", "property": "point defect", "of": {"defect": "Mg vacancy"}, "method": {"name": "r²SCAN+rVV10 supercell at one k-point, searched from several starting structures in PBEsol, corrected for its size, and set against HSE06's band edges", "program": "VASP 6.6.1, with our DFT code for the band edges and the permittivity, and pydefect 0.10.1 for the correction", "known_error": "This sort of defect wasn't checked systematically, but donors' levels deeper than 0.1 eV were 0.4 eV from measured ones on average, and anion vacancies' 0.6 eV, and localised holes were up to 0.8 eV too deep; formation energies were 0.5 eV off for Schottky and Frenkel pairs, nearly all in halides, and a like calculation of neutral oxygen vacancies was 0.8 eV off."}, "notes": ["Charges from +4 to −2 were calculated, in a supercell of 48 atoms whose images lie 11.0 Å apart. There, at one mean-value k-point, away from Γ, VASP relaxed 48 defect structures with PBEsol, and then, with r²SCAN+rVV10, the best at each charge that the defect held. A relaxation stops, often at its first step in the second functional, once it is predicted to gain under 4 meV more in the first or 8 meV in the second, and that gain is counted. One that runs out of steps may have up to 50 meV left. The size correction (after Kumagai and Oba) uses a static permittivity of 7.8 to 8.2 by axis.", "At a charge of 0 or above, the vacancy's holes can bond the anions around it in many ways. So further starting structures brought those anions together, or moved one towards the empty site. The most promising new structures, if any, were also relaxed in r²SCAN+rVV10, and count where it finds them clearly lower. A still lower one isn't ruled out.", "The remaining notes are on the crystal's structure and ground state.", "The gap in r²SCAN+rVV10 is typically 20 to 30% too narrow, by our tests."], "caution": "Some of these results are doubtful; see the notes after them.", "structure": {"cell": {"a": 4.262, "c": 6.922}, "sites": [["Mg", "1a", 0, 0, 0], ["Cd", "1b", "1/3", "2/3", 0.4932], ["Se", "1a", 0, 0, 0.6285], ["Se", "1b", "1/3", "2/3", 0.1111]], "relaxed_in": "r²SCAN+rVV10", "starting_structure": "a calculated one from the Open Quantum Materials Database"}, "values": {"host_band_gap_eV": 2.36, "stable_charges": [2, -1, -2], "transition_levels": [{"charges": "+2/-1", "above_valence_band_eV": null, "below_conduction_band_eV": null}, {"charges": "-1/-2", "above_valence_band_eV": 1.33, "below_conduction_band_eV": 1.03, "kind": "hole localised at the defect"}], "formation_energy_with_fermi_level_at_valence_band_top_eV": {"+3": 1.86, "+2": 1.46, "+1": 2.55, "0": 2.83, "-1": 2.92, "-2": 4.26}, "formation_energy_with_fermi_level_in_mid_gap_eV": 1.74, "growth_for_these_energies": {"favours_the_defect": "most", "chemical_potentials_from_elements_at_0_K_eV": {"Mg": -2.88}, "in_equilibrium_with": ["the phases into which the crystal would decompose, in its place", "solid MgSe from the Materials Project", "solid MgSe₂ from the Materials Project"]}, "opposite_growth": {"chemical_potentials_from_elements_at_0_K_eV": {"Mg": -1.49}, "in_equilibrium_with": ["the phases into which the crystal would decompose, in its place", "elemental Cd", "solid CdSe from the Materials Project", "solid MgSe from the Materials Project"], "adds_to_formation_energy_eV": 1.39}, "unpaired_electrons": {"+2": 0, "-1": 1, "-2": 0}, "capture_of_a_carrier": {"charge_before": -1, "captures": "electron", "zero_phonon_line_eV": 1.03, "relaxation_energy_eV": 0.5, "mean_phonon_energy_meV": 25, "huang_rhys_factor": 20.3, "classical_barrier_to_nonradiative_capture_eV": 0.14, "emission_peak_if_radiative_eV": 0.53, "emission_width_at_300_K_eV": 0.39}}, "ground_state": {"method": "r²SCAN+rVV10", "program": "our DFT code", "energy_above_hull_meV_per_atom": 13, "magnetic_order": "none"}, "notes_on_the_results": {"notes": ["Aligned by the mean electrostatic potential, HSE06's valence-band top lies 0.30 eV below r²SCAN+rVV10's, and its conduction-band bottom 0.18 eV above r²SCAN+rVV10's, whose gap is 1.88 eV with the supercell's settings. Unless it is said below, a deep level stays put while those edges move, so its depth changes by that edge's shift.", "The level (+2/−1) isn't settled, since if the localised hole comes out too deep, it comes out too near the valence band. The crossing (+2/−2) doesn't depend on that, and lies 0.70 eV above the valence-band top. At the level (−1/−2) the hole is localised on a single Se (one with 1 Cd and 2 Mg neighbours). Its energy is taken from the orbital that it empties, in the distorted cell with that orbital filled, since r²SCAN would spread it out, and moves with the valence-band top from r²SCAN to HSE06.", "At a charge of −2, its 4 nearest Se (at first 2.58 Å away) move about 0.1 Å inwards. At a charge of +2, one Se atom nearby moves 3.1 Å, into the empty site, and then has 3 Se at 2.60 Å. At a charge of −1 the defect has the localised hole. 78% of its orbital is on one Se. The Se's 2 bonds to Mg, of 2.51 Å, lengthen by 0.11 Å, and its bond to Cd, of 2.57 Å, lengthens by 0.14 Å. The Se moves 0.37 Å relative to those neighbours.", "At a charge of 0 it or the atoms near it can rearrange, but the best such structure that was found misses being stable by 0.39 eV where it comes nearest: one Se atom nearby moves 1.1 Å towards the site, and then has 1 Se at 2.45 Å and 2 Mg at 2.69 to 2.73 Å, while one other Se atom moves 0.6 Å.", "These energies put the crystal 13 meV per atom above its competing phases of other formulas, which is within the functional's error, so it is taken as level with them, which narrows the chemical potentials' range or fixes them.", "At a charge of −1 the defect can capture an electron from the conduction-band bottom, which frees 1.03 eV. The atoms then move, by 5.5 amu^½ Å in mass-weighted distance, and give 0.50 eV to phonons, so the emission peaks at 0.53 eV. Of that relaxation, 0.11 eV is the correction for the cell's size, mostly for the ions' polarisation beyond it. The motion and its forces are only those within the cell. By the forces that set off that motion, the phonons' mean energy is 25 meV, and so the Huang–Rhys factor is 20. That makes the band 0.26 eV wide at half its height in the cold, and 0.39 eV at 300 K. The two states' parabolas cross 0.14 eV up, which is the classical barrier to capture without light. Any error in HSE06's gap passes into these energies. Stiff modes rule the phonons' mean energy, so the Huang–Rhys factor is a lower bound. In our tests in GaN, this method's emission peaks were 0.15 to 0.9 eV too low.", "These numbers aren't settled, and are only for information. Counted from the valence-band top, the runs put the level (+2/−1) at 0.49 eV.", "With the Fermi level at the valence-band top, the formation energy is 2.73 eV at a charge of +4. By these runs that charge is never stable, and in a larger cell the defect may not keep it.", "With the Fermi level less than 0.23 eV below the conduction-band bottom its energy is below zero, so it would form until it had pushed the Fermi level back.", "At a charge of +2 it has in effect become Se on Mg's site beside a vacancy of Se. No barrier to that change was calculated, so a plain vacancy may persist, with other levels. Only the nearest neighbours are listed, so longer bonds may be left out."]}, "run_times": {"this_property": ["Our DFT code, r²SCAN single point, 2 runs (4 atoms): 7 s (108 k-points) and 9 s (450 k-points) on 4 vCPUs (AMD EPYC).", "Our DFT code, r²SCAN single point with band energies, 2 runs (4 atoms, 108 k-points): 6 s (bands at 3 k-points) and 8 s (bands at 69 k-points) on 4 vCPUs (AMD EPYC).", "Our DFT code, HSE06 single point (4 atoms, 108 k-points): 12 s on 16 vCPUs (Intel Xeon).", "Our DFT code, r²SCAN single point with band energies (4 atoms, 240 k-points, bands at 4 k-points): 10 s on 4 vCPUs (Intel Xeon).", "Our DFT code, r²SCAN DFPT Γ-point phonons, permittivity and Born charges with their ground state (4 atoms, 196 k-points, further k-points of its own for the field's response): 58 s on 4 vCPUs (Intel Xeon).", "pydefect, finite-size charge corrections, 53 runs: 2 to 3 s each on 4 vCPUs (AMD EPYC), summing to 1.8 min.", "Its runs, timed or not, include those on the perfect crystal, and any on an element, but not those behind its hull of competing phases."]}}